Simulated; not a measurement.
{"formula": "SiP2O7", "space_group": "P2_1/c", "property": "surface energy and band edges", "of": {"face": "(0 0 1)", "termination": "O, with O at 1.08 Å beneath it as cut"}, "method": {"name": "r²SCAN on a slab, with HSE06 for the band edges that are marked so", "program": "dft", "known_error": "In our tests on ten faces, ionisation energies were on average 0.4 eV off in HSE06 and 0.8 in r²SCAN, and up to 1.1 and 1.7 too low (MgO), and seven faces' affinities 0.3 and 0.4 eV off on average, and up to 0.9 and 1.2; the surface energy is untested."}, "notes": ["The band edges are the crystal's own, and leave out the face's states in the gap.", "The cut isn't flat, but goes round some atoms.", "The cut breaks 6.7 Si–O (1.77 Å) bonds per nm², for the two new faces together.", "The slab is bare and stoichiometric. A learned potential (PET-OMat) chose its cut and starting positions, from which r²SCAN relaxed it, with its middle held. A reconstruction may have been missed.", "The remaining notes are on the crystal's structure and ground state.", "The gap in r²SCAN is typically 20 to 30% too narrow, by our tests."], "caution": "Some of these results are doubtful; see the notes after them.", "values": {"surface_energy_J_per_m2": 0.86, "ionisation_energy_eV": 10.72, "electron_affinity_eV": 3.7, "ionisation_energy_hse06_eV": 11.63, "electron_affinity_hse06_eV": 3.38, "gap_at_face_eV": 5.3, "filled_surface_states_above_valence_top_eV": 1.5, "empty_surface_states_below_conduction_bottom_eV": 0.22, "tensile_surface_stress_averaged_over_directions_N_per_m": 2.1, "outer_atoms_move_out_from_slab_middle_A": {"O": 0.16}}, "structure": {"cell": {"a": 4.743, "b": 6.336, "c": 14.761, "beta": 90.08}, "sites": [["Si", "4e", 0.2501, 0.0827, 0.1352], ["P", "4e", 0.2544, 0.1912, 0.9274], ["P", "4e", 0.2616, 0.6057, 0.8316], ["O", "4e", 0.048, 0.7415, 0.3685], ["O", "4e", 0.0506, 0.634, 0.5913], ["O", "4e", 0.1631, 0.0071, 0.2472], ["O", "4e", 0.2879, 0.0634, 0.4107], ["O", "4e", 0.339, 0.1678, 0.0253], ["O", "4e", 0.4509, 0.2049, 0.6796], ["O", "4e", 0.4552, 0.0821, 0.863]], "relaxed_in": "r²SCAN", "starting_structure": "a measured one from the Crystallography Open Database", "slab": {"atoms": 80, "thickness_A": 29.5, "surface_cell": {"a": 4.74, "b": 6.34, "gamma": 90.0}}}, "ground_state": {"method": "r²SCAN", "program": "dft", "energy_above_hull_meV_per_atom": 0, "magnetic_order": "none"}, "notes_on_the_results": {"notes": ["The face's states suggest that broken Si–O bonds are left dangling, and a face that rebonds can have a far lower energy and other band edges.", "The gap is wider than any in our tests, so the band edges may be off by more than in those.", "Another cut of this face gives 0.81 J/m²."]}, "run_times": {"this_property": ["The learned potential PET-OMat, first guess at the structure, which DFT may not use (40 atoms): 11 s on 4 vCPUs (AMD EPYC).", "The learned potential PET-OMat, screening and relaxations of candidate slabs, 4 runs: from 3.9 min (at most 128 atoms, 1 face) to 15 min (at most 128 atoms, 12 faces) on 16 vCPUs, summing to 34 min.", "r²SCAN relaxation in a fixed cell, 8 runs (cell with vacuum): from 21 s (40 atoms, 12 k-points, 5 steps) to 2.2 min (120 atoms, 6 k-points, 6 steps) on 16 vCPUs, summing to 8.4 min.", "r²SCAN single point, 13 runs: from 7 s (40 atoms, 20 k-points, cell with vacuum) to 3.2 min (200 atoms, 6 k-points, cell with vacuum) on 16 vCPUs, summing to 12 min.", "r²SCAN single point, 2 runs (40 atoms, 6 k-points, cell with vacuum): 29 to 31 s each on 4 vCPUs (Intel Xeon).", "r²SCAN single point with band energies, 4 runs (cell with vacuum): from 31 s (80 atoms, 20 k-points, bands at 29 k-points) to 5.0 min (200 atoms, 6 k-points, bands at 17 k-points) on 16 vCPUs, summing to 11 min.", "r²SCAN single point with band energies, 2 runs (40 atoms, 18 k-points, bands at 1 k-point): 20 s each on 4 vCPUs (Intel Xeon).", "HSE06 single point with band energies (40 atoms, 18 k-points, bands at 2 k-points): 15 s on 16 vCPUs (AMD EPYC).", "HSE06 single point, 4 runs (cell with vacuum): from 39 s (40 atoms, 6 k-points) to 2.2 min (120 atoms, 2 k-points) on 16 vCPUs (Intel Xeon), summing to 5.4 min.", "Together these used 19 vCPU-hours.", "These runs were for 4 cuts of its faces together."]}}